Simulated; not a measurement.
{"formula": "MnGa", "space_group": "P4/mmm", "property": "dilute substitutional solute", "of": {"solute": "Cu"}, "method": {"name": "r²SCAN supercell, relaxed in a fixed cell and corrected for its strain", "program": "dft", "known_error": "In pure non-magnetic metals, plain r²SCAN missed 22 measured heats of solution by 0.13 eV on average and up to 0.5, 32 changes of volume by 0.6 Å³ and up to 3.8, with transition metals' the worst, and 18 bindings with a vacancy by 0.07 eV and up to 0.2, and all three heats at saturation were 0.3 to 0.7 eV too high; no compound was checked; no magnet was checked in this functional."}, "notes": ["One atom of Cu took the place of one of Mn or Ga in an antiferromagnetic supercell of 64 atoms that repeats every 10.7 Å, and the atoms were relaxed in the fixed cell. Each of two unlike sites was calculated.", "The remaining notes are on the crystal's structure and ground state.", "r²SCAN can give a metal moments that are too large, or that the real one lacks, and can choose the wrong order.", "r²SCAN's large moments on Mn made several metals' volumes over 5% too large in our tests."], "caution": "The crystal's structure or ground state is in some doubt; see the notes after the results.", "values": {"replaces": "Mn", "heat_of_solution_from_its_element_eV": 0.09, "chemical_potential_of_the_replaced_atom_for_that_heat_from_its_element_eV": -0.4, "heat_of_solution_at_saturation_eV": 0.25, "change_of_volume_Å3_per_solute_atom": -1.6}, "structure": {"cell": {"a": 2.78, "c": 3.654}, "sites": [["Mn", "1a", 0, 0, 0], ["Ga", "1d", 0.5, 0.5, 0.5]], "relaxed_in": "r²SCAN", "starting_structure": "a calculated one from the Materials Project"}, "ground_state": {"method": "r²SCAN", "program": "dft", "energy_above_hull_meV_per_atom": 0, "magnetic_order": "antiferromagnetic"}, "notes_on_the_results": {"notes": ["Its heat of solution on Mn is 0.09 eV, counted from fcc Cu (space group Fm-3m). That is for the growth of the host that favours the solute most, with a chemical potential, counted from the element at 0 K, of −0.40 eV for Mn, in equilibrium with solid MnGa₄ from the Materials Project. The heat would be 0.21 eV on Ga, in the growth that favours each. So those differences needn't be site preferences. The Cu prefers the site of Mn to that of Ga by 0.40 eV where the host is grown poorest in Mn, and the site of Ga to that of Mn by 0.17 eV where it is poorest in Ga. At saturation the heat on Mn is 0.25 eV, with chemical potentials, counted from the elements at 0 K, of −0.14 eV for Cu and −0.38 eV for Mn, in equilibrium with solid CuGa from our own calculations. That heat depends on how stable solid CuGa really is, for which only a predicted structure was used. The higher the heat at saturation, the less dissolves.", "With the Cu on Mn, relaxing moves the nearest atoms: 8 Ga by 0.01 Å inwards; 4 Mn by 0.03 Å inwards. The Cu stays on the site, and as nearest neighbours has 8 Ga at 2.67 Å and 4 Mn at 2.75 Å. By the cell's stress and the host's bulk modulus, each atom of Cu would shrink the crystal by 1.6 Å³, or 12% of a mean atom's volume. The Cu itself has next to no moment. The cell has a net moment of 3.59 μB.", "On Ga the Cu would change the volume by −1.5 Å³, and has 8 Mn at 2.70 Å and 4 Ga at 2.71 Å.", "No site between the atoms was calculated. Each cell was relaxed again after the Cu had been pushed 0.3 Å off its place, so that no symmetry could hold it. That gained no more than 0.02 eV. A lower form may still have been missed. Zero-point motion and the entropy of vibrations are left out.", "The remaining notes are on the crystal's structure and ground state.", "Against the structure on which the magnetic orders were first compared, the lowest one's relaxation strains the crystal by up to 3.6%."]}, "run_times": {"this_property": ["Choice of a supercell: 3 s on 16 vCPUs (AMD EPYC).", "r²SCAN single point (4 atoms, 3,072 k-points, spin-polarised): 14 s on 4 vCPUs (AMD EPYC).", "r²SCAN single point, 2 runs (4 atoms, 3,072 k-points, spin-polarised): 15 to 16 s each on 4 vCPUs (AMD EPYC).", "r²SCAN single point, 6 runs (64 atoms, spin-polarised): from 25 s (16 k-points) to 3.5 min (192 k-points) on 16 vCPUs (AMD EPYC), summing to 7.9 min.", "r²SCAN relaxation in a fixed cell, 6 runs (64 atoms, 16 k-points, spin-polarised): from 31 s to 2.4 min (both of those: 4 steps) on 16 vCPUs (AMD EPYC), summing to 7.2 min.", "Together these used 4.1 vCPU-hours.", "Its runs, timed or not, include those on the perfect crystal, but not any shared ones behind its elements' energies and its competing phases."]}}